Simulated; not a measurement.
{"formula": "Sn2Ge2O7", "space_group": "P-1", "property": "electric field gradients and quadrupole couplings", "method": {"name": "r²SCAN", "program": "dft", "known_error": "In our tests on 74 crystals, 83 quadrupole couplings of various elements lay typically 10% from the measured ones, and within 25% four times in five, though small ones can be far off."}, "notes": ["The gradients are for atoms at rest. Vzz is the tensor's principal value of largest size. A coupling is the size of eQVzz/h, for the isotope's tabulated quadrupole moment Q (Stone, IAEA, INDC(NDS)-0833, 2021). A site's number counts its element's sites in the structure's order.", "Spin–orbit coupling is left out, which can move the gradients at and beside Sn. In our tests it moved some heavy elements' by next to nothing, and Bi's in Bi₂Se₃ by over half.", "The remaining notes are on the crystal's structure and ground state.", "The gap in r²SCAN is typically 20 to 30% too narrow, by our tests."], "caution": "Some of these results are doubtful; see the notes after them.", "structure": {"cell": {"a": 6.834, "b": 6.854, "c": 13.157, "alpha": 80.64, "beta": 83.79, "gamma": 81.94}, "sites": [["Sn", "2i", 0.0761, 0.1871, 0.1388], ["Sn", "2i", 0.1417, 0.4125, 0.347], ["Sn", "2i", 0.3407, 0.259, 0.642], ["Sn", "2i", 0.4325, 0.7446, 0.1304], ["Ge", "2i", 0.064, 0.2904, 0.8728], ["Ge", "2i", 0.1432, 0.8919, 0.3693], ["Ge", "2i", 0.3527, 0.7721, 0.5761], ["Ge", "2i", 0.4402, 0.7947, 0.8014], ["O", "2i", 0.0534, 0.4753, 0.1817], ["O", "2i", 0.0439, 0.2541, 0.6334], ["O", "2i", 0.0781, 0.1284, 0.2992], ["O", "2i", 0.0977, 0.8812, 0.138], ["O", "2i", 0.1455, 0.2893, 0.9917], ["O", "2i", 0.1877, 0.9234, 0.4944], ["O", "2i", 0.2182, 0.7833, 0.8763], ["O", "2i", 0.2498, 0.5583, 0.6293], ["O", "2i", 0.2898, 0.23, 0.7979], ["O", "2i", 0.3661, 0.7669, 0.3153], ["O", "2i", 0.3899, 0.0903, 0.1443], ["O", "2i", 0.3807, 0.9309, 0.67], ["O", "2i", 0.4177, 0.2679, 0.4918], ["O", "2i", 0.4351, 0.4212, 0.2391]], "relaxed_in": "r²SCAN", "starting_structure": "a calculated one from the Materials Project"}, "values": {"sites": {"Sn1": {"Vzz_1e21_V_per_m2": 6.54, "asymmetry": 0.9}, "Sn2": {"Vzz_1e21_V_per_m2": -13.0, "asymmetry": 0.1}, "Sn3": {"Vzz_1e21_V_per_m2": -10.8, "asymmetry": 0.56}, "Sn4": {"Vzz_1e21_V_per_m2": -8.97, "asymmetry": 0.9}, "Ge1": {"Vzz_1e21_V_per_m2": -4.41, "asymmetry": 0.62, "isotope": "73Ge", "quadrupole_coupling_size_MHz": 20.9, "highest_NQR_line_MHz": 3.38}, "Ge2": {"Vzz_1e21_V_per_m2": 4.13, "asymmetry": 0.59, "isotope": "73Ge", "quadrupole_coupling_size_MHz": 19.6, "highest_NQR_line_MHz": 3.17}, "Ge3": {"Vzz_1e21_V_per_m2": -6.24, "asymmetry": 0.7, "isotope": "73Ge", "quadrupole_coupling_size_MHz": 29.6, "highest_NQR_line_MHz": 4.73}, "Ge4": {"Vzz_1e21_V_per_m2": 13.3, "asymmetry": 0.5, "isotope": "73Ge", "quadrupole_coupling_size_MHz": 63.0, "highest_NQR_line_MHz": 10.3}, "O1": {"Vzz_1e21_V_per_m2": -10.3, "asymmetry": 0.89, "Vzz_axis": "at 87° to its shortest bond (to Ge)", "isotope": "17O", "quadrupole_coupling_size_MHz": 6.35, "highest_NQR_line_MHz": 1.71}, "O2": {"Vzz_1e21_V_per_m2": 11.6, "asymmetry": 0.47, "Vzz_axis": "at 14° to its shortest bond (to Ge)", "isotope": "17O", "quadrupole_coupling_size_MHz": 7.16, "highest_NQR_line_MHz": 2.07}, "O3": {"Vzz_1e21_V_per_m2": 8.99, "asymmetry": 0.97, "isotope": "17O", "quadrupole_coupling_size_MHz": 5.57, "highest_NQR_line_MHz": 1.48}, "O4": {"Vzz_1e21_V_per_m2": 9.91, "asymmetry": 0.75, "Vzz_axis": "at 14° to its shortest bond (to Ge)", "isotope": "17O", "quadrupole_coupling_size_MHz": 6.13, "highest_NQR_line_MHz": 1.69}, "O5": {"Vzz_1e21_V_per_m2": 12.1, "asymmetry": 0.45, "Vzz_axis": "at 15° to its shortest bond (to Ge)", "isotope": "17O", "quadrupole_coupling_size_MHz": 7.51, "highest_NQR_line_MHz": 2.17}, "O6": {"Vzz_1e21_V_per_m2": 12.2, "asymmetry": 0.58, "Vzz_axis": "at 24° to its shortest bond (to Ge)", "isotope": "17O", "quadrupole_coupling_size_MHz": 7.55, "highest_NQR_line_MHz": 2.14}, "O7": {"Vzz_1e21_V_per_m2": 12.6, "asymmetry": 0.36, "Vzz_axis": "at 15° to its shortest bond (to Ge)", "isotope": "17O", "quadrupole_coupling_size_MHz": 7.79, "highest_NQR_line_MHz": 2.28}, "O8": {"Vzz_1e21_V_per_m2": 11.4, "asymmetry": 0.65, "Vzz_axis": "at 15° to its shortest bond (to Ge)", "isotope": "17O", "quadrupole_coupling_size_MHz": 7.05, "highest_NQR_line_MHz": 1.98}, "O9": {"Vzz_1e21_V_per_m2": -8.63, "asymmetry": 0.98, "isotope": "17O", "quadrupole_coupling_size_MHz": 5.34, "highest_NQR_line_MHz": 1.42}, "O10": {"Vzz_1e21_V_per_m2": 9.57, "asymmetry": 0.89, "Vzz_axis": "at 16° to its shortest bond (to Ge)", "isotope": "17O", "quadrupole_coupling_size_MHz": 5.93, "highest_NQR_line_MHz": 1.59}, "O11": {"Vzz_1e21_V_per_m2": 9.84, "asymmetry": 0.98, "isotope": "17O", "quadrupole_coupling_size_MHz": 6.09, "highest_NQR_line_MHz": 1.62}, "O12": {"Vzz_1e21_V_per_m2": -11.6, "asymmetry": 0.47, "Vzz_axis": "at 89° to its shortest bond (to Ge)", "isotope": "17O", "quadrupole_coupling_size_MHz": 7.15, "highest_NQR_line_MHz": 2.06}, "O13": {"Vzz_1e21_V_per_m2": 11.3, "asymmetry": 0.55, "Vzz_axis": "at 23° to its shortest bond (to Ge)", "isotope": "17O", "quadrupole_coupling_size_MHz": 7.0, "highest_NQR_line_MHz": 1.99}, "O14": {"Vzz_1e21_V_per_m2": 9.31, "asymmetry": 0.82, "Vzz_axis": "towards a neighbouring Ge", "isotope": "17O", "quadrupole_coupling_size_MHz": 5.77, "highest_NQR_line_MHz": 1.57}}}, "ground_state": {"method": "r²SCAN", "program": "dft", "energy_above_hull_meV_per_atom": 88, "magnetic_order": "none"}, "notes_on_the_results": {"notes": ["By Löwdin's projections, O5's p orbital along the axis of Vzz holds 1.49 electrons, and the two across it 1.80 each on average; O6's p orbital along the axis of Vzz holds 1.49 electrons, and the two across it 1.79 each on average; O7's p orbital along the axis of Vzz holds 1.48 electrons, and the two across it 1.81 each on average. These counts move charge from anions to cations, so they compare only between sites with like neighbours, and to about 0.03 electron. In our tests such counts followed large changes of a gradient, but not always those of about 10%.", "Where the asymmetry is near 1, Vzz's sign and axis say little."]}, "run_times": {"this_property": ["r²SCAN single point with electric field gradients (44 atoms, 72 k-points): 38 s on 16 vCPUs (AMD EPYC).", "r²SCAN single point (44 atoms, 72 k-points): 54 s on 16 vCPUs (AMD EPYC).", "Together these used 25 vCPU-minutes."]}}